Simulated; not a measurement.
{"formula": "SrCaZnP2", "space_group": "Cmc2_1", "property": "refractive index and optical absorption", "method": {"name": "r²SCAN by independent particles, moved to HSE06's gap, without excitons, local fields, phonons or spin–orbit coupling", "program": "dft", "known_error": "In our tests on 54 crystals with direct gaps over 1.2 eV, it missed the refractive index measured below the gap by 3% on average, while Abbe numbers were about a quarter too high, and absorption near the edge was often only half the measured."}, "notes": ["The onsets share the error of HSE06's gap. In our tests on 150 semiconductors to which it gave 1 to 4 eV, HSE06 missed the measured gap by 0.3 eV on average, and was up to about 1 eV too narrow in ionic ones."], "caution": "Some of these results are doubtful; see the notes after them.", "structure": {"cell": {"a": 4.075, "b": 16.369, "c": 7.348}, "sites": [["Sr", "4a", 0, 0.0315, 0], ["Ca", "4a", 0, 0.2065, 0.33], ["Zn", "4a", 0, 0.3789, 0.1061], ["P", "4a", 0, 0.171, 0.7285], ["P", "4a", 0, 0.4235, 0.7988]], "relaxed_in": "r²SCAN", "starting_structure": "a calculated one, made by putting other elements into a structure from the Materials Project or the Crystallography Open Database and relaxing it with the learned potential PET-OMat"}, "values": {"refractive_index_at_long_wavelengths": 2.83, "electronic_permittivity": 8.04, "refractive_index_at_589_nm": 3.42, "refractive_index_at_589_nm_by_polarisation": {"along a": 3.43, "along b": 3.43, "along c": 3.4}, "birefringence_at_long_wavelengths": 0.095, "birefringence_at_589_nm": 0.032, "abbe_number": null, "onset_of_direct_absorption_at_1_per_μm_eV": 1.9, "onset_above_band_gap_eV": 0.9, "onset_of_direct_absorption_at_10_per_μm_eV": 2.34, "direct_absorption_at_589_nm_per_μm": 5.4, "efficiency_of_an_ideal_solar_cell_0.5_μm_thick_by_direct_absorption_percent": 11.7}, "ground_state": {"method": "r²SCAN", "program": "dft", "energy_above_hull_meV_per_atom": 62, "magnetic_order": "none"}, "notes_on_the_results": {"notes": ["Every transition is moved up by 0.35 eV, which makes the least direct gap 1.61 eV, as in HSE06. The band gap in HSE06 is 1.00 eV, and without phonons nothing is absorbed between the two.", "The transition across r²SCAN's least direct gap, at Γ, is weak: its Kane energy 2|p|²/m is 0.10 eV, as a mean over polarisations (0.31 along a, 0.00 along b and 0.00 along c). The first transition at that point whose mean Kane energy is 1 eV or more lies 0.38 eV higher.", "Some polarisation reaches 1 per μm at 1.79 eV, and at 2.00 eV all of them do, a spread of 0.21 eV. By axis, it is first reached at 1.79 eV along a, 2.00 eV along b and 1.91 eV along c.", "Up to 9 eV, the mean ε₂, smoothed, has peaks of 11 at 3.4 eV and 11 at 4.8 eV.", "Light of 589 nm lies above the direct gap, so the index there is the real part of a complex one, which we haven't tested and which can change fast with the wavelength. The mean index rises by 0.2560 from 656 to 486 nm, for an Abbe number of 9.5, which doesn't count, since the crystal absorbs at or near those wavelengths.", "Sunlight (AM1.5G) offers 48.2 mA/cm² above the band gap of 1.00 eV, of which a film 500 nm thick on a mirror, with no reflection at its front, absorbs 18.6 by direct transitions. With only the radiative loss of a perfect absorber with that gap, a film's efficiency would be 11.7%. With so indirect a gap a real film also absorbs with a phonon's help, as silicon does, and could be far more efficient.", "The remaining notes are on the crystal's structure and ground state.", "The crystal lies 62 meV per atom above another structure of this formula, one from OQMD in space group Cmc2_1 too but with its atoms arranged differently.", "At its size, the gap in r²SCAN is typically 20 to 40% too narrow, by our tests, and can be under half the real one."]}, "run_times": {"this_property": ["HSE06 single point with band energies (10 atoms, 80 k-points, bands at 2 k-points): 35 s on 16 vCPUs (AMD EPYC).", "r²SCAN single point with independent-particle optics, 2 runs (10 atoms, 160 k-points): 33 s (1 k-point for the optics, 36 empty bands) and 5.8 min (66 empty bands) on 4 vCPUs (AMD EPYC).", "Together these used 35 vCPU-minutes."]}}